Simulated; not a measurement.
{"formula": "CaLaBiFeO6", "space_group": "Pc", "property": "lattice thermal conductivity", "of": {"temperature_K": 300}, "method": {"name": "the phonons' Boltzmann equation with three-phonon, four-phonon and isotope scattering but none by electrons or spins, and wave-like tunnelling between branches, on forces from r²SCAN+U", "program": "The DFT code, phono3py 4.13 and FourPhonon 1.3, with our own scripts for the force constants", "known_error": "In our test of r²SCAN near 300 K on 7 crystals with such strongly damped phonons, it was typically a factor of 1.4 from the measured value, and mostly too low. None of those was a metal or a magnet, or held hydrogen."}, "notes": ["The crystal is taken as perfectly ordered, and any mixing of its elements on one kind of site, as in a solid solution, would usually lower the conductivity, and greatly if their masses differ widely.", "The conductivity is a mean over directions, for the perfect lattice as it is at 0 K, whether or not that survives to this temperature.", "The force constants were fitted to the forces in 142 randomly displaced supercells, without the long-range forces of Born charges, which need a gap.", "The forces are those of the ferromagnetic state that was calculated, at 0 K. Heat that the spins carry is left out, and so is their scattering of phonons. That scattering would lower the lattice's part, above all where the spins are disordered.", "The strongest bonds set the cubic forces' share, which says little of a loosely held atom.", "The carriers' medians are weighted by the heat that each mode carries, and that of the free path needn't be the product of the other two. These medians follow whichever modes still carry the heat, so more scattering can raise them.", "Branches are counted from the lowest at each wavevector.", "The phonons' mesh has 315 wavevectors, and a listed mode's share of the heat is that of all its equivalent wavevectors together. The modes nearest Γ also stand for the longer waves that the mesh misses, so their shares, and those of the lowest frequencies, depend on the mesh.", "Tunnelling between branches is in the conductivity, and is left out of the shares of the heat and of the medians.", "The heat capacity and the diffusivity too are the vibrations' alone.", "The supercells' electrons are smeared by 0.2 eV, which weakens any anomaly that comes from the Fermi surface.", "Wavevectors q are in the reciprocal axes of the conventional cell.", "The vibrations are calculated without spin–orbit coupling, which can shift them with such heavy atoms.", "The remaining notes are on the crystal's structure and ground state.", "r²SCAN+U can choose the wrong magnetic order, or give one to a crystal that really has none."], "caution": "Some of these results are doubtful; see the notes after them.", "values": {"conductivity_W_per_m_K": 1.8, "conductivity_by_axis_W_per_m_K": {"a": 1.9, "b": 1.7, "c": 1.9}, "isotopically_pure_conductivity_W_per_m_K": 1.8, "conductivity_in_100_nm_grains_W_per_m_K": 1.6, "conductivity_by_axis_within_one_100_nm_grain_W_per_m_K": {"a": 1.6, "b": 1.5, "c": 1.6}, "frequency_below_which_heat_is_carried_in_100_nm_grains_cm-1": {"50%": 52, "90%": 312}, "percent_of_heat_by_the_lowest_three_branches_in_100_nm_grains": 64, "lattice_thermal_diffusivity_mm2_per_s": 0.69, "isochoric_heat_capacity_MJ_per_m3_K": 2.65, "heat_carriers": {"median_free_path_nm": 18, "median_speed_km_per_s": 2.6, "median_lifetime_ps": 5.1, "percent_of_heat_capacity_that_carries_half_the_heat": 0.34}, "frequency_below_which_heat_is_carried_cm-1": {"50%": 45, "90%": 247}, "percent_of_heat_by_frequency_cm-1": {"0 to 50": 58, "50 to 100": 21, "100 to 150": 5, "150 to 200": 3, "200 to 250": 3, "250 to 300": 2, "300 to 350": 2, "350 to 400": 3, "over 400": 3}, "percent_of_heat_by_branch": {"1": 21, "2": 25, "3": 26, "4": 2, "5": 4, "6": 1, "7 to 60": 21}, "modes_that_carry_the_most_heat": [{"branch": 3, "at": "q = (1/9, 0, −1/5)", "equivalent_wavevectors": 2, "frequency_cm-1": 43, "speed_km_per_s": 5.4, "lifetime_ps": 14, "percent_of_heat": 5.7}, {"branch": 3, "at": "q = (1/9, 0, 0)", "equivalent_wavevectors": 2, "frequency_cm-1": 44, "speed_km_per_s": 5.2, "lifetime_ps": 12, "percent_of_heat": 4.8}, {"branch": 3, "at": "q = (0, 1/7, 0)", "equivalent_wavevectors": 2, "frequency_cm-1": 46, "speed_km_per_s": 5.2, "lifetime_ps": 8.8, "percent_of_heat": 4.0}, {"branch": 3, "at": "q = (0, 0, 1/5)", "equivalent_wavevectors": 2, "frequency_cm-1": 45, "speed_km_per_s": 5.2, "lifetime_ps": 9.3, "percent_of_heat": 3.8}, {"branch": 2, "at": "q = (1/9, 0, −1/5)", "equivalent_wavevectors": 2, "frequency_cm-1": 23, "speed_km_per_s": 3.0, "lifetime_ps": 26, "percent_of_heat": 3.1}, {"branch": 2, "at": "q = (0, 1/7, 0)", "equivalent_wavevectors": 2, "frequency_cm-1": 26, "speed_km_per_s": 3.1, "lifetime_ps": 17, "percent_of_heat": 2.8}, {"branch": 3, "at": "q = (1/9, 1/7, −1/5)", "equivalent_wavevectors": 4, "frequency_cm-1": 61, "speed_km_per_s": 4.8, "lifetime_ps": 4.5, "percent_of_heat": 2.7}, {"branch": 1, "at": "q = (0, 0, 1/5)", "equivalent_wavevectors": 2, "frequency_cm-1": 23, "speed_km_per_s": 2.7, "lifetime_ps": 22, "percent_of_heat": 2.5}], "heat_capacity_weighted_anharmonic_linewidth_percent_of_frequency": 5.0, "cubic_forces_at_classical_thermal_displacements_percent_of_harmonic": 18, "four_phonon_percent_of_heat_carrying_phonons_scattering": 9, "tunnelling_percent_of_conductivity": 35}, "structure": {"cell": {"a": 5.639, "b": 5.856, "c": 9.847, "beta": 124.48}, "sites": [["Ca", "2a", 0, 0.1933, 0], ["La", "2a", 0.4695, 0.3031, 0.501], ["Bi", "2a", 0.732, 0.2469, 0.2497], ["Fe", "2a", 0.2333, 0.2488, 0.752], ["O", "2a", -0.0012, 0.4386, 0.8063], ["O", "2a", 0.1057, 0.0339, 0.3119], ["O", "2a", 0.3577, 0.4593, 0.1926], ["O", "2a", 0.4675, 0.0604, 0.6976], ["O", "2a", 0.5825, 0.2893, 0.9878], ["O", "2a", 0.8933, 0.2045, 0.5146]], "relaxed_in": "r²SCAN+U (U = 2.5 eV on Fe)", "starting_structure": "a calculated one from the Alexandria database"}, "ground_state": {"method": "r²SCAN+U", "program": "dft", "energy_above_hull_meV_per_atom": 85, "magnetic_order": "ferromagnetic"}, "notes_on_the_results": {"notes": ["In r²SCAN+U the crystal has no gap, or one of under 0.1 eV. Heat that electrons carry, which is most of a good metal's, is left out, and so is their scattering of phonons. In our test, InAs, InSb and black phosphorus, whose calculated gaps are under 0.1 eV, came within 13% of their measured conductivities. Cu, TiC and θ-TaN came within 15% of the lattice's part in published calculations that have that scattering, but W was 4 times as high. Al was about 2 to 3.5 times as high as published even without it. TiN, HfN, TaC and NbC, which were checked for their high values, were 4 to 9 times as high as published lattice parts.", "The conductivity would be 7% higher without four-phonon scattering, and unchanged in the relaxation-time approximation.", "Our own correction for the longest sound waves, which phono3py's mesh samples poorly, gives 13% of the conductivity.", "The grains' walls are taken to scatter every phonon. The conductivity in grains includes 0.64 W/(m K) of tunnelling, which was calculated again with the walls' scattering added to the modes' widths. The values by axis within one grain include tunnelling.", "Tunnelling isn't calculated again for the mean values without four-phonon scattering and with one isotope of each element, but is held at 0.64 W/(m K).", "By the fitted force constants, the lowest optical mode at Γ is 73 cm⁻¹, moving the atoms mostly along a, with 56% of its kinetic energy on Bi, 27% on La and 11% on O; and the lowest mode of the waves that double the cell, at q = (0, 0, 1/2), is 50 cm⁻¹, moving the atoms mostly along a, with 44% of its kinetic energy on Bi, 28% on La and 17% on O. A mode can be low because its atoms are heavy, so these shares needn't show which atom is held most loosely.", "At 300 K its phonons are strongly damped. Heat then also shifts their frequencies, which is left out, and can change the value by a third or more.", "A separate calculation of its harmonic spectrum, by frozen waves, found no imaginary mode at its own wavevectors.", "The remaining notes are on the crystal's structure and ground state.", "The crystal comes out as a metal with its U, which suits insulators: a U favours moments, and an order of charges or orbitals that would open a gap can be missed."]}, "run_times": {"this_property": ["Drawing of randomly displaced supercells: 4 s on 4 vCPUs (AMD EPYC).", "r²SCAN+U single point, 146 runs (spin-polarised): from 45 s (60 atoms, 3×3×3 k-mesh) to 6.2 min (100 atoms, 20 k-points) on 16 vCPUs, summing to 6.4 h.", "phono3py and FourPhonon, phonon Boltzmann transport with three-phonon scattering and randomly sampled four-phonon processes, after a fit of force constants to given forces (20 atoms, 315 three-phonon q-points): 8.6 min on 16 vCPUs (AMD EPYC).", "Together these used 105 vCPU-hours."]}}